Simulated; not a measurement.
{"formula": "MgPt", "space_group": "P4/mmm", "property": "orbital make-up of the electronic states", "method": {"name": "r²SCAN, with Löwdin's projections of the states", "program": "our DFT code", "known_error": "In our tests on 61 crystals, our DFT code and VASP agreed within 0.05 eV on a centre and 1 point on a share nine times in ten, but another choice of orbitals often changes a share by 10 to 60% of itself, and typically moves a centre by 0.1 eV, or by 0.3 for an early metal's d and 0.7 for a metal's p."}, "notes": ["Our DFT code projects the states on free atoms' orbitals, made orthogonal by Löwdin's method, and our own script averages over energy, so counts and shares are approximate.", "A shell's centre is the mean energy of the middle 80% of its filled states, over all its element's atoms, and its marks are the means around their 10% and 90% points. Its count includes its share of the bonds, so a formally empty shell has one too.", "Energies are from the Fermi level, and states are counted down to −12 eV. A shell may have gaps between its marks, so its centre is a mean and needn't be a level. Weight in a distant band can pull a mark far out, and the centre too.", "Densities of states are of both spins, and are converged to about 5%, except beside narrow peaks and in dips. Those at the Fermi level are averaged over about 0.1 eV, so beside a steep edge they take in its tail.", "These states are calculated without spin–orbit coupling, which would split Pt 5d."], "caution": "Some of these results are doubtful; see the notes after them.", "values": {"filled_shells": {"Pt 5d": {"electrons_per_atom": 9.4, "centre_eV": -3.28, "lower_mark_eV": -4.9, "upper_mark_eV": -1.8}}, "states_at_the_fermi_level_per_eV_per_atom": 0.2, "mean_states_per_eV_per_atom_in_ranges_from_the_fermi_level": {"−1.5 to 0 eV": 0.31, "−0.3 to 0 eV": 0.22, "0 to 0.3 eV": 0.19, "0 to 1.5 eV": 0.27}, "shares_at_the_fermi_level_percent": {"Pt 5d": 26, "the rest": 74}, "states_at_the_fermi_level_per_eV_per_atom_of_its_element": {"Pt 5d": 0.1}}, "structure": {"cell": {"a": 2.975, "c": 3.492}, "sites": [["Mg", "1a", 0, 0, 0], ["Pt", "1d", 0.5, 0.5, 0.5]], "relaxed_in": "r²SCAN", "starting_structure": "a calculated one from the Open Quantum Materials Database"}, "ground_state": {"method": "r²SCAN", "program": "our DFT code", "energy_above_hull_meV_per_atom": 0, "magnetic_order": "none"}, "notes_on_the_results": {"notes": ["Within 1.5 eV of the Fermi level the density of states, per eV and atom and averaged over about 0.1 eV, is highest (0.70) at the lower end of that range. Within 1.5 eV of the Fermi level it is lowest (0.18) at +0.40 eV.", "The rest of the states lies in shells that aren't named, such as most elements' outer s, or in no orbital, as between the atoms. At the Fermi level it is so large that the named shells are a poor description. Most metals' empty p shells aren't projected on, so their neighbours' counts and shares take in part of that weight."]}, "run_times": {"this_property": ["Our DFT code, r²SCAN single point with density of states (2 atoms, 1,440 k-points, 9,196-point k-mesh for the density of states): 14 s on 4 vCPUs (AMD EPYC)."]}}